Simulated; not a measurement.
{"formula": "NdAlGe2O7", "space_group": "P2_1/c", "property": "orbital make-up of the electronic states", "method": {"name": "r²SCAN, with Löwdin's projections of the states", "program": "our DFT code", "known_error": "In our tests on 61 crystals, our DFT code and VASP agreed within 0.05 eV on a centre and 1 point on a share nine times in ten, but another choice of orbitals often changes a share by 10 to 60% of itself, and typically moves a centre by 0.1 eV, or by 0.3 for an early metal's d and 0.7 for a metal's p."}, "notes": ["Our DFT code projects the states on free atoms' orbitals, made orthogonal by Löwdin's method, and our own script averages over energy, so counts and shares are approximate.", "A shell's centre is the mean energy of the middle 80% of its filled states, over all its element's atoms, and its marks are the means around their 10% and 90% points. Its count includes its share of the bonds, so a formally empty shell has one too.", "What a shell has below the lowest energy that is counted, as in the 2s bands of N, O and F, is left out, so its count can be short.", "Energies are from the valence-band top, and states are counted down to −12 eV, or −17 for Ge 4s. A shell may have gaps between its marks, so its centre is a mean and needn't be a level. Weight in a distant band can pull a mark far out, and the centre too.", "The shares of the highest filled and the lowest empty state are means over any states that are degenerate with them. Those within 0.3 eV can differ, since a flatter band nearby can outweigh that state.", "The d shell of Nd is wide enough to take in part of the neighbours' states, so its weight in the filled states can be too high.", "The remaining notes are on the crystal's structure and ground state.", "Nd is calculated as trivalent, with its 4f electrons held in the core, so their moment and levels are left out. Its PAW file is pslibrary's, regenerated with an added f projector that was set by agreement with VASP.", "The gap in r²SCAN is usually too narrow, but the 4f levels that are left out, above all Pr's and Tb's, can really lie inside a wide gap, and make the real one narrower still."], "caution": "Some of these results are doubtful; see the notes after them.", "values": {"filled_shells": {"Nd 5d": {"electrons_per_atom": 1.1, "centre_eV": -2.72, "lower_mark_eV": -5.2, "upper_mark_eV": -1.1}, "Al 3p": {"electrons_per_atom": 0.7, "centre_eV": -3.75, "lower_mark_eV": -6.2, "upper_mark_eV": -1.9}, "Ge 4s": {"electrons_per_atom": 0.6, "centre_eV": -7.3, "lower_mark_eV": -9.4, "upper_mark_eV": -4.9}, "Ge 4p": {"electrons_per_atom": 1.0, "centre_eV": -4.11, "lower_mark_eV": -5.8, "upper_mark_eV": -2.2}, "O 2p": {"electrons_per_atom": 5.0, "centre_eV": -2.43, "lower_mark_eV": -5.6, "upper_mark_eV": -0.6}}, "shares_within_0.3_eV_of_the_valence_band_top_percent": {"O 2p": 97, "Nd 5d": 1, "Ge 4p": 1, "the rest": 1}, "shares_within_0.3_eV_of_the_conduction_band_bottom_percent": {"Ge 4s": 28, "O 2p": 14, "Ge 4p": 2, "Al 3p": 1, "the rest": 55}, "shares_of_the_highest_filled_state_percent": {"O 2p": 98, "the rest": 1}, "shares_of_the_lowest_empty_state_percent": {"Ge 4s": 28, "O 2p": 11, "Ge 4p": 1, "the rest": 60}}, "structure": {"cell": {"a": 7.238, "b": 6.536, "c": 12.754, "beta": 117.55}, "sites": [["Nd", "4e", 0.2363, 0.1473, 0.4741], ["Al", "4e", 0.2133, 0.103, 0.7301], ["Ge", "4e", 0.2093, 0.6571, 0.4508], ["Ge", "4e", 0.3018, 0.59, 0.7197], ["O", "4e", 0.0046, 0.6622, 0.9149], ["O", "4e", 0.1606, 0.6814, 0.1873], ["O", "4e", 0.2023, 0.051, 0.8644], ["O", "4e", 0.2237, 0.1156, 0.277], ["O", "4e", 0.2473, 0.5026, 0.5736], ["O", "4e", 0.407, 0.6763, 0.9761], ["O", "4e", 0.4283, 0.1216, 0.6979]], "relaxed_in": "r²SCAN", "starting_structure": "a calculated one from the Materials Project"}, "ground_state": {"method": "r²SCAN", "program": "our DFT code", "energy_above_hull_meV_per_atom": 0, "magnetic_order_without_4f_moments": "none"}, "notes_on_the_results": {"notes": ["The rest of the states lies in shells that aren't named, such as most elements' outer s, or in no orbital, as between the atoms. At the conduction-band bottom it is so large that the named shells are a poor description. Most metals' empty p shells aren't projected on, so their neighbours' counts and shares take in part of that weight."]}, "run_times": {"this_property": ["Our DFT code, r²SCAN single point with density of states (44 atoms, 48 k-points, 360-point k-mesh for the density of states): 2.2 min on 16 vCPUs (AMD EPYC)."]}}